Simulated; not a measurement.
{"formula": "Rb3KAg2Sb2", "space_group": "Pm", "property": "band gap", "method": {"name": "HSE06, without phonons or spin–orbit coupling, but for the values that name the coupling", "program": "dft", "known_error": "In our tests on 80 compounds of Cu or Ag, HSE06 missed the measured gap by 0.35 eV on average, and was usually too narrow."}, "notes": ["The change that spin–orbit coupling makes to the gap is from HSE06 made self-consistent with it.", "Coordinates of k are in the reciprocal axes of the conventional cell."], "structure": {"cell": {"a": 6.672, "b": 6.372, "c": 6.99, "beta": 104.3}, "sites": [["Rb", "1a", 0, 0, 0], ["Rb", "1a", 0.3501, 0, 0.6661], ["Rb", "1b", 0.0669, 0.5, 0.3547], ["K", "1b", 0.7202, 0.5, 0.6869], ["Ag", "2c", 0.5327, 0.249, 0.1811], ["Sb", "1a", 0.7885, 0, 0.4436], ["Sb", "1b", 0.2852, 0.5, 0.9138]], "relaxed_in": "r²SCAN+rVV10", "starting_structure": "a calculated one from the Open Quantum Materials Database"}, "values": {"band_gap_eV": 1.74, "gap_type": "indirect", "valence_top_at": "zone-boundary point k = (0.5, 0, −0.5)", "conduction_bottom_at": "Γ", "least_direct_gap_eV": 1.84, "least_direct_gap_at": "Γ", "band_gap_with_spin_orbit_eV": 1.72, "least_direct_gap_with_spin_orbit_eV": 1.81}, "ground_state": {"method": "r²SCAN+rVV10", "program": "dft", "energy_above_hull_meV_per_atom": 3, "band_gap_eV": 1.44, "band_gap_with_spin_orbit_eV": 1.42, "magnetic_order": "none"}, "run_times": {"this_property": ["HSE06 single point with band energies, 2 runs (8 atoms, bands at 1 k-point): 5 s (18 k-points) and 20 s (64 k-points) on 16 vCPUs (AMD EPYC).", "HSE06+SOC single point with band energies (8 atoms, 18 k-points, bands at 1 k-point): 35 s on 16 vCPUs (AMD EPYC).", "Together these used 16 vCPU-minutes."]}}